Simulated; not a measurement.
{"formula": "ZnGa2O4", "space_group": "Fd-3m", "property": "a U for most anions' p and metals' d shells, and the gap", "method": {"name": "ACBN0, starting from the crystal as relaxed in r²SCAN", "program": "Octopus 16.4; Quantum ESPRESSO 7.5", "run_in": "PBEsol+U by ACBN0", "as_run": ["Octopus calculated a U, less its J, for each shell below, from its own orbitals and occupations by ACBN0, self-consistently in PBEsol, without spin or spin–orbit coupling and with no atom moved."], "by_quantity": ["band gap: PBEsol with ACBN0's U's"], "in_general": "ACBN0 gives most anions' p shells and most metals' filled or filling d shells a U, from their Hartree–Fock energy, self-consistently in PBEsol without spin–orbit coupling. Its orbitals aren't orthogonalised, which can change gaps by 1 eV. A magnet starts from its ground state's order, and its orbitals' states aren't searched. On 67 crystals, four magnetic, our tests missed measured gaps by 0.5 eV on average, and by up to 2.4. Octopus calculates the U's and the bands, and Quantum ESPRESSO checks the gap with the same U's. Our own scripts read the gaps from them."}, "notes": ["Octopus calculated a U, less its J, for each shell below, from its own orbitals and occupations by ACBN0, self-consistently in PBEsol, without spin or spin–orbit coupling and with no atom moved.", "Hubbard U: Ga 3d 18.69, Zn 3d 4.98 and O 2p 5.77 eV. No other shell gets one. A state counts towards a U by its share on that shell, so the U is smaller, often by half, where the shell's band mixes with another.", "The band edges were sought on the k-mesh, and at the ground state's own edges and nearest valleys."], "structure": {"origin_choice": 2, "cell": {"a": 8.328}, "sites": [["Zn", "8a", 0.125, 0.125, 0.125], ["Ga", "16d", 0.5, 0.5, 0.5], ["O", "32e", 0.2616, 0.2616, 0.2616]], "relaxed_in": "r²SCAN", "starting_structure": "a calculated one from the Materials Project"}, "values": {"band_gap_by_ACBN0_in_eV": 4.43, "mean_U_of_the_most_electronegative_anion's_p_shell_by_ACBN0_in_eV": 5.8}, "notes_on_the_results": {"notes": ["Band gap: those U's give 4.43 eV (Quantum ESPRESSO, which checks it, gives 4.47 eV). It is indirect, and the least direct one is 4.60 eV. In plain PBEsol, on the same structure, the gap is 2.58 eV."]}, "run_times": {"this_calculation": ["Octopus, PBEsol ACBN0 self-consistent DFT+U ground state with a second run without U (14 atoms, 4×4×4 k-mesh, 36×36×36 real-space grid): 32 min on 16 vCPUs (AMD EPYC)."]}}